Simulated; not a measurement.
{"formula": "Ge3MoF9", "space_group": "Cc", "property": "magnetic ground state among collinear orders", "method": {"name": "r²SCAN+U (U = 2.7 eV on Mo)", "program": "dft", "known_error": "On oxides and halides with a U in our tests, it told rightly whether a magnet has a net moment or is an antiferromagnet in 158 of 184, missed measured ordered moments by 0.3 μB on average, and gave an order to 10 of 11 that really have none. Its competing phases and elements may have used any of our builds. Put on one zero, their energies agreed within 0.13 meV per atom in nine of ten, but about one magnetic run in fifty ended in another state."}, "notes": ["The moments are spins alone, and a site's is that within a sphere whose radius is about 0.4 of its atom's shortest bond. That holds only a third to three quarters of a 4d or 5d ion's spin.", "A label such as F5 counts that element's sites, in the structure's order.", "The gap in r²SCAN+U may be too narrow, but a U on Mo or W can also open a gap in a crystal that is really a metal."], "caution": "Some of these results are doubtful; see the notes after them.", "structure": {"cell": {"a": 13.357, "b": 7.62, "c": 10.141, "beta": 119.85}, "sites": [["Ge", "4a", 0, 0.0436, 0], ["Ge", "4a", 0.0662, 0.371, 0.7869], ["Ge", "4a", 0.2811, -0.0006, 0.9059], ["Mo", "4a", 0.2753, 0.3764, 0.6292], ["F", "4a", 0.0308, 0.2708, 0.9784], ["F", "4a", 0.1274, 0.1368, 0.8225], ["F", "4a", 0.2183, 0.1035, 0.2251], ["F", "4a", 0.1307, 0.398, 0.6517], ["F", "4a", 0.1933, 0.1927, 0.4617], ["F", "4a", 0.2122, 0.4352, -0.0487], ["F", "4a", 0.3614, 0.4325, 0.2977], ["F", "4a", 0.338, 0.2012, 0.8001], ["F", "4a", 0.4185, 0.3595, 0.5988]], "relaxed_in": "r²SCAN+U (U = 2.7 eV on Mo)", "starting_structure": "a calculated one from the Alexandria database"}, "values": {"magnetic_order": "ferromagnetic", "kind_of_order_is_decided_in_this_method": false, "net_moment_μB_per_formula_unit": 3.0, "magnetisation_T": 0.16, "site_moments_μB": {"Mo": 1.69, "F5": 0.03, "F8": 0.04}, "list_of_orders": [{"order": "parallel spins", "energy_meV_per_magnetic_atom": 0}, {"order": "spins opposed in none of the Mo–Mo pairs at 5.41 Å and all at 6.35 Å", "energy_meV_per_magnetic_atom": 0.0}, {"order": "spins opposed in none of the Mo–Mo pairs at 5.41 Å and half at 6.35 Å", "energy_meV_per_magnetic_atom": 0.1}, {"order": "spins opposed in half of the Mo–Mo pairs at 5.41 Å and none at 6.35 Å", "energy_meV_per_magnetic_atom": 0.1}, {"order": "spins opposed in all of the Mo–Mo pairs at 5.41 Å and half at 6.35 Å", "energy_meV_per_magnetic_atom": 0.1}]}, "ground_state": {"method": "r²SCAN+U", "program": "dft", "energy_above_hull_meV_per_atom": 47}, "notes_on_the_results": {"notes": ["By their coarse meshes of k-points, the list's energies can be several meV off.", "The lowest orders that were compared lie within 1 meV per magnetic atom of each other, so in this method the crystal would order only below about 10 K, if at all, unless other pairs of spins couple more strongly.", "The crystal's relaxation moved far from the starting structure.", "The magnetic order is undecided, since the lowest states are too close to rank with confidence. One of them has opposed spins and no net moment, and the values are for another.", "This is the lowest state found from 15 collinear starts. The list's distances and energies, per Mo, are from rougher runs with fewer k-points, on the structure relaxed from parallel spins. The gap depends on the order: in r²SCAN+U and on the same k-points, another state, with opposed spins and no net moment, has a gap that is 0.13 eV wider. The list leaves out further states, from +0.1 up."]}}